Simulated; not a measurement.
{"formula": "Gd2H2BrCl3", "space_group": "P3m1", "property": "magnetic ground state among collinear orders", "method": {"name": "r²SCAN+rVV10", "program": "dft", "known_error": "On compounds whose moments are Gd's in our tests, it told rightly whether a magnet has a net moment or is an antiferromagnet in 74 of 88, and gave a net moment to 14 of the 68 antiferromagnets. Its competing phases and elements may have used any of our builds. Put on one zero, their energies agreed within 0.13 meV per atom in nine of ten, but about one magnetic run in fifty ended in another state."}, "notes": ["The moments are spins alone, and a site's is that within a sphere whose radius is about 0.4 of its atom's shortest bond.", "A label such as Gd1 counts that element's sites, in the structure's order.", "The gap of a halide in r²SCAN+rVV10 is typically 25 to 35% too narrow, by our tests.", "The nearest spins form triangles, whose three spins can't all be opposed. So a non-collinear order, which this search leaves out, may be lower."], "caution": "Some of these results are doubtful; see the notes after them.", "structure": {"cell": {"a": 3.803, "c": 13.188}, "sites": [["Gd", "1a", 0, 0, 0], ["Gd", "1a", 0, 0, 0.4876], ["H", "1b", "1/3", "2/3", 0.4877], ["H", "1c", "2/3", "1/3", 0.9985], ["Br", "1b", "1/3", "2/3", 0.8525], ["Cl", "1b", "1/3", "2/3", 0.1321], ["Cl", "1c", "2/3", "1/3", 0.3548], ["Cl", "1c", "2/3", "1/3", 0.6205]], "relaxed_in": "r²SCAN+rVV10", "starting_structure": "a calculated one from the Open Quantum Materials Database"}, "values": {"magnetic_order": "antiferromagnetic", "kind_of_order_is_decided_in_this_method": true, "net_moment_μB_per_formula_unit": 0.0, "site_moments_μB": {"Gd1": [6.84, -6.84], "Gd2": [6.84, -6.84]}, "list_of_orders": [{"order": "the ground state's order (spins opposed in 2/3 of the Gd1–Gd1 pairs at 3.80 Å, 2/3 of the Gd2–Gd2 pairs at 3.80 Å, none of the Gd1–Gd2 pairs at 6.43 Å and none at 6.76 Å)", "energy_meV_per_magnetic_atom": -3.5}, {"order": "spins opposed in 2/3 of the Gd1–Gd1 pairs at 3.80 Å, 2/3 of the Gd2–Gd2 pairs at 3.80 Å, all of the Gd1–Gd2 pairs at 6.43 Å and none at 6.76 Å", "energy_meV_per_magnetic_atom": -3.5}, {"order": "spins opposed in 2/3 of the Gd1–Gd1 pairs at 3.80 Å, 2/3 of the Gd2–Gd2 pairs at 3.80 Å, none of the Gd1–Gd2 pairs at 6.43 Å and all at 6.76 Å", "energy_meV_per_magnetic_atom": -3.5}, {"order": "parallel spins", "energy_meV_per_magnetic_atom": 0}]}, "ground_state": {"method": "r²SCAN+rVV10", "program": "dft", "energy_above_hull_meV_per_atom": 0}, "notes_on_the_results": {"notes": ["By their coarse meshes of k-points, the list's energies can be several meV off.", "Spins are opposed in 2/3 of the Gd1–Gd1 pairs at 3.80 Å and in 2/3 of the Gd2–Gd2 pairs at 3.80 Å. The spins form alternating (100) layers, 3.3 Å apart.", "This is the lowest state found from ten collinear starts. The list's distances and energies, per Gd, are from rougher runs with fewer k-points, on the structure relaxed from parallel spins. With the full k-points, and relaxed only where that promised a gain, this state lies 3.5 meV per Gd below parallel spins. Relaxing this order promised next to no gain, so its structure is the one to which the parallel start relaxed. The list leaves out further states, from −3.5 up."]}}